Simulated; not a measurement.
{"material": "Si₀.₁₂₅Ge₀.₈₇₅/Si on Si(001)", "family": "junctions of silicon, germanium and tin", "design": {"substrate": "Si", "face": "001", "first": "Si0.125Ge0.875", "second": "Si"}, "junction": "Si₀.₁₂₅Ge₀.₈₇₅/Si on Si(001)", "substrate": "Si", "face": "001", "method": "VASP. Each layer is strained to the substrate's lattice and relaxed in r²SCAN+rVV10. Its band edges are HSE06's, plus the shift that spin–orbit coupling gives the valence edge in r²SCAN. A superlattice of the two, relaxed in r²SCAN, lines them up. An alloy's conduction edge is the centre of its lowest unfolded valley. Its valence edge comes from the centre of its cell's three top levels, split again by the standard three-band formula, with its parents' calculated splitting under this strain and the cell's own strength of spin–orbit coupling.", "check_against_measurements": {"summary": "Against 19 measured junctions on (001), the barrier for holes missed by 0.10 eV on average, which passed narrowly. Most were measured by only one laboratory each, 17 have pure silicon as one side, and only three differ in tin, by up to 10%. The four barriers for electrons all join silicon to alloys with at most 35% germanium, so those in germanium-rich or tin alloys are unchecked, as are junctions of germanium with its tin alloys, the (110) face and the gaps.", "properties": {"barrier for holes": {"bar": "met", "least_change_taken_as_resolved": "0.2 eV"}, "barrier for electrons": {"bar": "missed, with only four measured junctions against the six needed, though those were 0.05 eV off on average", "least_change_taken_as_resolved": "0.2 eV"}}}, "limits": "The atoms are at rest and the interfaces abrupt. Each layer is taken as coherent and uniform, whether or not it could be grown so. This method's gaps are mostly too small, by up to about 0.3 eV in cubic III–V compounds, 0.5 in cubic II–VI ones and 0.9 in ZnO, so it can close a narrow gap that is really open. Against the centre of the top levels in cells of 256 atoms, in r²SCAN without spin–orbit coupling, an alloy's valence edge was mostly within 0.04 eV, but up to 0.12 too low in alloys of very unlike anions, whose highest, partly localised level lay up to 0.18 above it. The small cell also mixes the valleys, so the conduction edge can lie 0.3 eV above the cell's lowest level, and is then uncertain by about 0.1.", "definition": "A barrier is the step in energy that a carrier meets in passing from the first layer into the second, as the mean of the superlattice's two interfaces. For electrons it is the second layer's conduction edge less the first's, and for holes the first layer's valence edge less the second's.", "barriers_eV": {"HSE06": {"electrons": -0.329, "holes": 0.846}, "HSE06 with spin–orbit coupling": {"electrons": -0.329, "holes": 0.918}}, "alignment_as_calculated": "of type II, with electrons in the second layer and holes in the first, whose edges lie 0.20 eV apart", "first_layer": {"material": "Si0.125Ge0.875", "cell": "one special quasirandom structure of 32 atoms", "unstrained_a_by_Vegards_law_A": 5.623, "mean_strain_in_plane_percent": -3.4, "strain_along_growth_axis_percent": 2.38, "mean_tensile_stress_in_plane_GPa": -5.6, "mean_bond_lengths_A": {"Ge–Ge": 2.409, "Si–Ge": 2.372, "Si–Si": 2.337}, "band_gap_eV": {"HSE06": 0.622, "HSE06 with spin–orbit coupling": 0.534}, "HSE06_valleys_above_conduction_edge_eV": {"Δ": [0.0, 0.0, 0.54], "X": [0.18, 0.17, 0.66], "L": [0.24, 0.23, 0.24, 0.25], "Γ": [0.93]}, "splitting_of_top_two_valence_bands_from_its_parents_under_this_strain_eV": 0.142, "small_cells_own_highest_level_above_the_valence_edge_eV": 0.001, "structure_before_relaxing": {"cell_A": [[7.682, 0.0, 0.0], [0.0, 7.682, 0.0], [0.0, 0.0, 11.617]], "symbols": ["Si", "Si", "Ge", "Ge", "Ge", "Ge", "Ge", "Ge", "Ge", "Ge", "Ge", "Ge", "Ge", "Ge", "Ge", "Ge", "Ge", "Ge", "Ge", "Si", "Ge", "Ge", "Ge", "Si", "Ge", "Ge", "Ge", "Ge", "Ge", "Ge", "Ge", "Ge"], "positions_A": [[0.0, 0.0, 0.726], [1.92, 0.0, 2.178], [1.92, 1.92, 3.63], [0.0, 1.92, 5.083], [0.0, 0.0, 6.535], [1.92, 0.0, 7.987], [1.92, 1.92, 9.439], [0.0, 1.92, 10.891], [0.0, 3.841, 0.726], [1.92, 3.841, 2.178], [1.92, 5.762, 3.63], [0.0, 5.762, 5.083], [0.0, 3.841, 6.535], [1.92, 3.841, 7.987], [1.92, 5.762, 9.439], [0.0, 5.762, 10.891], [3.841, 0.0, 0.726], [5.762, 0.0, 2.178], [5.762, 1.92, 3.63], [3.841, 1.92, 5.083], [3.841, 0.0, 6.535], [5.762, 0.0, 7.987], [5.762, 1.92, 9.439], [3.841, 1.92, 10.891], [3.841, 3.841, 0.726], [5.762, 3.841, 2.178], [5.762, 5.762, 3.63], [3.841, 5.762, 5.083], [3.841, 3.841, 6.535], [5.762, 3.841, 7.987], [5.762, 5.762, 9.439], [3.841, 5.762, 10.891]]}, "structure_after_relaxing": {"cell_A": [[7.682, 0.0, 0.0], [0.0, 7.682, 0.0], [0.0, 0.0, 11.514]], "symbols": ["Si", "Si", "Ge", "Ge", "Ge", "Ge", "Ge", "Ge", "Ge", "Ge", "Ge", "Ge", "Ge", "Ge", "Ge", "Ge", "Ge", "Ge", "Ge", "Si", "Ge", "Ge", "Ge", "Si", "Ge", "Ge", "Ge", "Ge", "Ge", "Ge", "Ge", "Ge"], "positions_A": [[0.024, 0.006, 0.749], [1.904, 0.009, 2.138], [1.943, 1.889, 3.592], [0.004, 1.917, 5.03], [0.001, 0.004, 6.482], [1.928, 0.008, 7.916], [1.943, 1.917, 9.384], [0.004, 1.89, 10.822], [0.0, 3.837, 0.725], [1.929, 3.833, 2.16], [1.922, 5.793, 3.562], [0.005, 5.765, 5.03], [0.005, 3.837, 6.476], [1.924, 3.833, 7.922], [1.921, 5.765, 9.355], [0.004, 5.794, 10.824], [3.814, 0.027, 0.719], [5.779, 0.008, 2.137], [5.737, 1.915, 3.616], [3.835, 1.912, 5.025], [3.841, 0.028, 6.455], [5.754, 0.008, 7.915], [5.74, 1.912, 9.389], [3.838, 1.914, 10.798], [3.841, 3.812, 0.696], [5.753, 3.832, 2.16], [5.76, 5.766, 3.586], [3.836, 5.769, 5.027], [3.836, 3.813, 6.448], [5.758, 3.833, 7.921], [5.763, 5.769, 9.36], [3.838, 5.765, 10.8]]}}, "second_layer": {"material": "Si", "cell": "four atoms", "unstrained_a_by_Vegards_law_A": 5.432, "mean_strain_in_plane_percent": 0.0, "strain_along_growth_axis_percent": 0.0, "mean_tensile_stress_in_plane_GPa": 0.0, "mean_bond_lengths_A": {"Si–Si": 2.352}, "band_gap_eV": {"HSE06": 1.138, "HSE06 with spin–orbit coupling": 1.123}, "HSE06_valleys_above_conduction_edge_eV": {"Δ": [-0.0, -0.0, 0.0], "X": [0.15, 0.15, 0.15], "L": [1.1, 1.1, 1.1, 1.1], "Γ": [2.18]}, "r2SCAN_splitting_of_top_two_valence_bands_eV": 0.0, "structure_before_relaxing": {"cell_A": [[3.841, 0.0, 0.0], [0.0, 3.841, 0.0], [0.0, 0.0, 5.432]], "symbols": ["Si", "Si", "Si", "Si"], "positions_A": [[0.0, 0.0, 0.679], [1.92, 0.0, 2.037], [1.92, 1.92, 3.395], [0.0, 1.92, 4.753]]}, "structure_after_relaxing": {"cell_A": [[3.841, 0.0, 0.0], [0.0, 3.841, 0.0], [0.0, 0.0, 5.432]], "symbols": ["Si", "Si", "Si", "Si"], "positions_A": [[0.0, 0.0, 0.679], [1.92, 0.0, 2.037], [1.92, 1.92, 3.395], [0.0, 1.92, 4.753]]}}, "superlattice_before_relaxing": {"cell_A": [[7.682, 0.0, 0.0], [0.0, 7.682, 0.0], [0.0, 0.0, 33.567]], "symbols": ["Si", "Si", "Ge", "Ge", "Ge", "Ge", "Ge", "Ge", "Ge", "Ge", "Ge", "Ge", "Ge", "Ge", "Ge", "Ge", "Ge", "Ge", "Ge", "Si", "Ge", "Ge", "Ge", "Si", "Ge", "Ge", "Ge", "Ge", "Ge", "Ge", "Ge", "Ge", "Si", "Si", "Ge", "Ge", "Ge", "Ge", "Ge", "Ge", "Ge", "Ge", "Ge", "Si", "Ge", "Ge", "Ge", "Ge", "Si", "Si", "Si", "Si", "Si", "Si", "Si", "Si", "Si", "Si", "Si", "Si", "Si", "Si", "Si", "Si", "Si", "Si", "Si", "Si", "Si", "Si", "Si", "Si", "Si", "Si", "Si", "Si", "Si", "Si", "Si", "Si", "Si", "Si", "Si", "Si", "Si", "Si", "Si", "Si", "Si", "Si", "Si", "Si", "Si", "Si", "Si", "Si"], "positions_A": [[0.024, 0.006, 0.749], [1.904, 0.009, 2.138], [1.943, 1.889, 3.592], [0.004, 1.917, 5.03], [0.001, 0.004, 6.482], [1.928, 0.008, 7.916], [1.943, 1.917, 9.384], [0.004, 1.89, 10.822], [0.0, 3.837, 0.725], [1.929, 3.833, 2.16], [1.922, 5.793, 3.562], [0.005, 5.765, 5.03], [0.005, 3.837, 6.476], [1.924, 3.833, 7.922], [1.921, 5.765, 9.355], [0.004, 5.794, 10.824], [3.814, 0.027, 0.719], [5.779, 0.008, 2.137], [5.737, 1.915, 3.616], [3.835, 1.912, 5.025], [3.841, 0.028, 6.455], [5.754, 0.008, 7.915], [5.74, 1.912, 9.389], [3.838, 1.914, 10.798], [3.841, 3.812, 0.696], [5.753, 3.832, 2.16], [5.76, 5.766, 3.586], [3.836, 5.769, 5.027], [3.836, 3.813, 6.448], [5.758, 3.833, 7.921], [5.763, 5.769, 9.36], [3.838, 5.765, 10.8], [0.024, 0.006, 12.263], [1.904, 0.009, 13.651], [1.943, 1.889, 15.105], [0.004, 1.917, 16.544], [0.0, 3.837, 12.239], [1.929, 3.833, 13.674], [1.922, 5.793, 15.076], [0.005, 5.765, 16.544], [3.814, 0.027, 12.233], [5.779, 0.008, 13.651], [5.737, 1.915, 15.129], [3.835, 1.912, 16.539], [3.841, 3.812, 12.21], [5.753, 3.832, 13.673], [5.76, 5.766, 15.1], [3.836, 5.769, 16.541], [0.0, 0.0, 17.95], [1.92, 0.0, 19.308], [1.92, 1.92, 20.666], [0.0, 1.92, 22.024], [0.0, 0.0, 23.382], [1.92, 0.0, 24.74], [1.92, 1.92, 26.098], [0.0, 1.92, 27.456], [0.0, 0.0, 28.814], [1.92, 0.0, 30.172], [1.92, 1.92, 31.53], [0.0, 1.92, 32.888], [0.0, 3.841, 17.95], [1.92, 3.841, 19.308], [1.92, 5.762, 20.666], [0.0, 5.762, 22.024], [0.0, 3.841, 23.382], [1.92, 3.841, 24.74], [1.92, 5.762, 26.098], [0.0, 5.762, 27.456], [0.0, 3.841, 28.814], [1.92, 3.841, 30.172], [1.92, 5.762, 31.53], [0.0, 5.762, 32.888], [3.841, 0.0, 17.95], [5.762, 0.0, 19.308], [5.762, 1.92, 20.666], [3.841, 1.92, 22.024], [3.841, 0.0, 23.382], [5.762, 0.0, 24.74], [5.762, 1.92, 26.098], [3.841, 1.92, 27.456], [3.841, 0.0, 28.814], [5.762, 0.0, 30.172], [5.762, 1.92, 31.53], [3.841, 1.92, 32.888], [3.841, 3.841, 17.95], [5.762, 3.841, 19.308], [5.762, 5.762, 20.666], [3.841, 5.762, 22.024], [3.841, 3.841, 23.382], [5.762, 3.841, 24.74], [5.762, 5.762, 26.098], [3.841, 5.762, 27.456], [3.841, 3.841, 28.814], [5.762, 3.841, 30.172], [5.762, 5.762, 31.53], [3.841, 5.762, 32.888]]}, "superlattice_after_relaxing": {"cell_A": [[7.682, 0.0, 0.0], [0.0, 7.682, 0.0], [0.0, 0.0, 33.567]], "symbols": ["Si", "Si", "Ge", "Ge", "Ge", "Ge", "Ge", "Ge", "Ge", "Ge", "Ge", "Ge", "Ge", "Ge", "Ge", "Ge", "Ge", "Ge", "Ge", "Si", "Ge", "Ge", "Ge", "Si", "Ge", "Ge", "Ge", "Ge", "Ge", "Ge", "Ge", "Ge", "Si", "Si", "Ge", "Ge", "Ge", "Ge", "Ge", "Ge", "Ge", "Ge", "Ge", "Si", "Ge", "Ge", "Ge", "Ge", "Si", "Si", "Si", "Si", "Si", "Si", "Si", "Si", "Si", "Si", "Si", "Si", "Si", "Si", "Si", "Si", "Si", "Si", "Si", "Si", "Si", "Si", "Si", "Si", "Si", "Si", "Si", "Si", "Si", "Si", "Si", "Si", "Si", "Si", "Si", "Si", "Si", "Si", "Si", "Si", "Si", "Si", "Si", "Si", "Si", "Si", "Si", "Si"], "positions_A": [[0.025, 0.007, 0.721], [1.898, 0.007, 2.123], [1.943, 1.888, 3.578], [0.004, 1.917, 5.021], [0.0, 0.006, 6.48], [1.929, 0.009, 7.917], [1.943, 1.916, 9.389], [0.004, 1.889, 10.831], [0.001, 3.836, 0.697], [1.925, 3.837, 2.147], [1.917, 5.795, 3.554], [0.005, 5.765, 5.028], [0.004, 3.835, 6.475], [1.925, 3.832, 7.923], [1.92, 5.765, 9.359], [0.004, 5.794, 10.831], [3.813, 0.001, 0.71], [5.784, 0.005, 2.123], [5.737, 1.914, 3.602], [3.835, 1.913, 5.016], [3.84, 0.029, 6.449], [5.752, 0.009, 7.916], [5.74, 1.913, 9.394], [3.838, 1.914, 10.806], [3.84, 3.84, 0.684], [5.757, 3.836, 2.146], [5.764, 5.767, 3.578], [3.835, 5.768, 5.018], [3.836, 3.812, 6.444], [5.756, 3.832, 7.922], [5.762, 5.769, 9.364], [3.838, 5.765, 10.807], [0.024, 0.005, 12.273], [1.903, 0.01, 13.663], [1.943, 1.887, 15.124], [0.005, 1.915, 16.572], [-0.0, 3.838, 12.251], [1.929, 3.831, 13.688], [1.922, 5.794, 15.089], [0.006, 5.766, 16.563], [3.813, 0.027, 12.243], [5.779, 0.009, 13.663], [5.736, 1.913, 15.149], [3.834, 1.909, 16.564], [3.841, 3.811, 12.22], [5.752, 3.83, 13.689], [5.759, 5.767, 15.115], [3.834, 5.772, 16.563], [0.001, -0.001, 17.97], [1.924, 0.003, 19.312], [1.921, 1.922, 20.669], [-0.001, 1.922, 22.023], [-0.0, -0.001, 23.378], [1.92, -0.0, 24.738], [1.921, 1.921, 26.096], [-0.0, 1.922, 27.452], [0.0, 0.0, 28.806], [1.919, -0.001, 30.162], [1.914, 1.916, 31.52], [0.005, 1.892, 32.889], [0.006, 3.842, 17.96], [1.926, 3.838, 19.306], [1.925, 5.76, 20.663], [-0.001, 5.76, 22.017], [-0.0, 3.843, 23.38], [1.92, 3.841, 24.738], [1.921, 5.761, 26.096], [-0.0, 5.76, 27.452], [-0.002, 3.841, 28.812], [1.916, 3.843, 30.171], [1.914, 5.766, 31.526], [0.005, 5.791, 32.899], [3.84, 0.024, 17.952], [5.757, 0.003, 19.309], [5.761, 1.924, 20.665], [3.842, 1.922, 22.025], [3.842, -0.0, 23.38], [5.762, -0.0, 24.738], [5.761, 1.921, 26.095], [3.842, 1.923, 27.456], [3.842, -0.001, 28.809], [5.764, -0.001, 30.164], [5.769, 1.91, 31.529], [3.837, 1.913, 32.862], [3.834, 3.817, 17.932], [5.755, 3.838, 19.294], [5.757, 5.759, 20.659], [3.842, 5.761, 22.023], [3.842, 3.841, 23.382], [5.762, 3.841, 24.738], [5.761, 5.761, 26.096], [3.842, 5.759, 27.455], [3.843, 3.842, 28.819], [5.767, 3.843, 30.181], [5.769, 5.772, 31.535], [3.837, 5.768, 32.867]]}, "run_times": ["r²SCAN+rVV10 relaxation of a strained layer in VASP, 2 runs (4 to 32 atoms): 43 to 1,495 s each on 16 vCPUs (AMD EPYC).", "r²SCAN and HSE06 levels of a strained layer in VASP, 2 runs (4 to 32 atoms): 32 to 3,614 s each on 16 vCPUs (AMD EPYC, Intel Xeon).", "r²SCAN levels of a strained layer, without and with spin–orbit coupling, in VASP, 2 runs (4 to 32 atoms): 29 to 620 s each on 16 vCPUs (AMD EPYC, Intel Xeon).", "r²SCAN relaxation of the superlattice in VASP (96 atoms): 498 s on 60 vCPUs (Intel Xeon)."]}